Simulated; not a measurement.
{"formula": "BiSb", "space_group": "Pmma", "property": "electric field gradients and quadrupole couplings", "method": {"name": "r²SCAN+rVV10", "program": "dft", "known_error": "In our tests on 74 crystals, 83 quadrupole couplings of various elements lay typically 10% from the measured ones, and within 25% four times in five, though small ones can be far off."}, "notes": ["The gradients are for atoms at rest. Vzz is the tensor's principal value of largest size. A coupling is the size of eQVzz/h, for the isotope's tabulated quadrupole moment Q (Stone, IAEA, INDC(NDS)-0833, 2021, and for Bi arXiv:2503.19488). The gradients are calculated with harder PAW data than usual, which can change the gradients at elements other than Bi by about a tenth.", "Spin–orbit coupling is left out, which can move the gradients at and beside Bi and Sb. In our tests it moved some heavy elements' by next to nothing, and Bi's in Bi₂Se₃ by over half."], "caution": "Some of these results are doubtful; see the notes after them.", "structure": {"cell": {"a": 4.369, "b": 6.327, "c": 4.818}, "sites": [["Bi", "2e", 0.25, 0, 0.2161], ["Sb", "2f", 0.25, 0.5, 0.3025]], "relaxed_in": "r²SCAN+rVV10", "starting_structure": "a calculated one from the Alexandria database"}, "values": {"sites": {"Bi": {"Vzz_1e21_V_per_m2": 13.3, "asymmetry": 0.02, "Vzz_axis": "along b (towards a neighbouring Sb)", "isotope": "209Bi", "quadrupole_coupling_size_MHz": 136, "highest_NQR_line_MHz": 22.7}, "Sb": {"Vzz_1e21_V_per_m2": 7.56, "asymmetry": 0.31, "isotope": "121Sb", "quadrupole_coupling_size_MHz": 99.2, "highest_NQR_line_MHz": 29.2}}}, "ground_state": {"method": "r²SCAN+rVV10", "program": "dft", "energy_above_hull_meV_per_atom": 27, "magnetic_order": "none"}, "notes_on_the_results": {"notes": ["By Löwdin's projections, Bi's p orbital along the axis of Vzz holds 1.01 electrons, and the two across it 1.03 each on average. These counts move charge from anions to cations, so they compare only between sites with like neighbours, and to about 0.03 electron. In our tests an imbalance of under 0.2 electron followed the gradient poorly.", "At Sb, a coarser mesh of k-points may change the gradient by up to a quarter, or by 0.04 × 10²¹ V/m² where it is small.", "The remaining notes are on the crystal's structure and ground state.", "The crystal lies 27 meV per atom above another structure of this formula, one from the Materials Project in space group R3m."]}, "run_times": {"this_property": ["r²SCAN+rVV10 single point with electric field gradients, 2 runs (4 atoms, 800 eV cutoff): 45 s (2,808 k-points) and 73 s (7,488 k-points) on 16 vCPUs (Intel Xeon).", "r²SCAN+rVV10 single point (4 atoms, 1,540 k-points): 14 s on 16 vCPUs (Intel Xeon).", "Together these used 35 vCPU-minutes."]}}